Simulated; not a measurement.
{"formula": "CrPt2Cu", "space_group": "P4/mmm", "property": "relaxed structure and formation energy", "method": {"name": "r²SCAN", "program": "our DFT code", "known_error": "On magnetic metals in our tests, it missed measured formation enthalpies by 0.08 eV per atom and volumes by 2% on average. Its competing phases and elements may have used any of our builds. Put on one zero, their energies agreed within 0.13 meV per atom in nine of ten, but about one magnetic run in fifty ended in another state."}, "notes": ["A learned potential took the relaxation's first steps, and DFT finished it. No distortion of lower symmetry was looked for, except any that an order of spins or orbitals brings, so the crystal may be unstable against one.", "The values with spin–orbit coupling rest on a further run, with no atom moved and the spins started along c. All the others leave it out. In our tests on six compounds, our DFT code and VASP differed by 0.01 eV per atom on average in the coupling's effect on the formation energy.", "The hull is built from a list of measured and predicted phases of these elements, in the same method. Most of those were relaxed by a learned potential and then loosely by DFT, which in a few left the potential's cell as it was.", "In our tests the cohesive energies of 22 transition metals missed by 0.4 eV per atom on average, and a compound carries its elements' errors in proportion.", "The states at the Fermi level are averaged over about 0.1 eV.", "The formation energy is relative to antiferromagnetic bcc Cr, fcc Pt and fcc Cu.", "Our list of phases has no other structure of this formula, so none was compared.", "r²SCAN puts the magnetic metals Cr, Fe and Co too low in energy beside many of their compounds, so one that has been made can seem unstable, most of all where that element is among its competing phases. In our tests, the formation energies of CoSb, Co₂P, Zr₂Co, HfCo₂, FeGe, FeSi and Cr₃Si lay about 0.1 to 0.2 eV per atom above measured ones, but those of Pt's alloys with Cr or Fe (CrPt₃, FePt, FePt₃ and Fe₃Pt) lay about as far below.", "r²SCAN can give a metal moments that are too large, or that the real one lacks, and can choose the wrong order."], "values": {"formation_energy_eV_per_atom": -0.318, "energy_above_hull_meV_per_atom": 20, "cohesive_energy_eV_per_atom": 5.0, "band_gap_eV": 0.0, "states_at_fermi_level_per_eV_per_atom": 0.45, "unenhanced_sommerfeld_coefficient_mJ_per_K2_per_mol_of_atoms": 1.05, "density_g_per_cm3": 15.02, "volume_Å3_per_atom": 13.97, "magnetic_order": "ferromagnetic", "kind_of_order_is_decided_in_this_method": true, "net_moment_μB_per_formula_unit": 3.29, "formation_energy_with_spin_orbit_eV_per_atom": -0.3, "band_gap_with_spin_orbit_eV": 0.0, "states_at_fermi_level_with_spin_orbit_per_eV_per_atom": 0.48, "dimensions_of_bonding": 3, "is_polar": false, "nearest_neighbours_Å": {"Cr–Pt": 2.68, "Pt–Cu": 2.68}, "neighbours": {"Cr": "8 Pt at 2.68 Å and 4 Cu at 2.76 Å [cuboctahedron]", "Pt": "4 Cr at 2.68 Å, 4 Cu at 2.68 Å and 4 Pt at 2.76 Å [cuboctahedron]", "Cu": "8 Pt at 2.68 Å and 4 Cr at 2.76 Å [cuboctahedron]"}, "shortest_distances_of_other_pairs_Å": {"Cr–Cr": 3.66, "Cu–Cu": 3.66}, "lowest_mixture_of_other_formulas": [{"formula": "CrPt2", "space_group": "I4/mmm", "share_of_atoms": 0.5, "formation_energy_eV_per_atom": -0.413, "structure_is_from": "our own calculations"}, {"formula": "PtCu3", "space_group": "Pm-3m", "share_of_atoms": 0.333, "formation_energy_eV_per_atom": -0.158, "structure_is_from": "the Materials Project"}, {"formula": "CrPt", "space_group": "P4/mmm", "share_of_atoms": 0.167, "formation_energy_eV_per_atom": -0.477, "structure_is_from": "the Materials Project"}], "energy_above_that_mixture_meV_per_atom": 20}, "structure": {"cell": {"a": 3.908, "c": 3.659}, "sites": [["Cr", "1a", 0, 0, 0], ["Pt", "2e", 0, 0.5, 0.5], ["Cu", "1c", 0.5, 0.5, 0]], "relaxed_in": "r²SCAN", "before_relaxation": {"source": "a calculated one from the Alexandria database", "space_group": "P4/mmm", "cell": {"a": 3.925, "c": 3.712}, "sites": [["Cr", "1a", 0, 0, 0], ["Pt", "2e", 0, 0.5, 0.5], ["Cu", "1c", 0.5, 0.5, 0]]}}, "run_times": {"relaxation_and_ground_state": ["The learned potential PET-OMat, first guess at the structure, which DFT may not use (4 atoms): 11 s on 4 vCPUs (Intel Xeon).", "Our DFT code, r²SCAN single point, 8 runs (spin-polarised): from 6 s (4 atoms, 144 k-points) to 24 s (8 atoms, 9×9×9 k-mesh) on 4 vCPUs (AMD EPYC), summing to 2.0 min.", "Our DFT code, r²SCAN single point (16 atoms, 192 k-points, spin-polarised, light settings): 12 s on 16 vCPUs (AMD EPYC).", "Our DFT code, r²SCAN relaxation (4 atoms, 640 k-points, spin-polarised, 5 steps): 18 s on 4 vCPUs (AMD EPYC).", "Our DFT code, r²SCAN relaxation, 4 runs (spin-polarised): from 6 s (8 atoms, 7×7×7 k-mesh, 6 steps) to 15 s (4 atoms, 3,718 k-points, 5 steps) on 16 vCPUs (AMD EPYC), summing to 44 s.", "Our DFT code, r²SCAN single point with band energies (4 atoms, 3,718 k-points, bands at 322 k-points, spin-polarised): 10 s on 16 vCPUs (AMD EPYC).", "Our DFT code, r²SCAN single point with density of states (4 atoms, 2,662 k-points, spin-polarised): 28 s on 4 vCPUs (AMD EPYC).", "Our DFT code, r²SCAN+SOC single point with density of states (4 atoms, 2,662 k-points): 20 s on 16 vCPUs (AMD EPYC).", "Together these used 35 vCPU-minutes."]}}